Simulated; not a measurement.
{"formula": "Sr5OS4", "space_group": "I4", "property": "band gap under pressure", "method": {"name": "r²SCAN+rVV10, from cells of slightly less and more volume with the shape and atoms relaxed, at 0 K", "program": "dft", "known_error": "In our tests of r²SCAN on nine mostly stiff crystals without moments, the gap's dE/d ln V was on average 1.0 eV from the measured one and its dE/dP 7 meV per GPa, though a soft crystal's error per GPa can be many times that."}, "notes": ["The remaining notes are on the crystal's structure and ground state.", "The gap in r²SCAN+rVV10 is typically 20 to 30% too narrow, by our tests."], "values": {"gap_slope_with_pressure_meV_per_GPa": -45.6, "gap_slope_with_log_volume_eV": 2.49, "least_direct_gap_slope_with_log_volume_eV": 2.4, "hydrostatic_bulk_modulus_GPa": 54.5}, "structure": {"cell": {"a": 9.22, "c": 5.959}, "sites": [["Sr", "2a", 0, 0, 0], ["Sr", "8c", 0.0906, 0.2784, 0.4559], ["O", "2a", 0, 0, 0.415], ["S", "8c", 0.0955, 0.2992, 0.9536]], "relaxed_in": "r²SCAN+rVV10", "starting_structure": "a calculated one from the Alexandria database"}, "ground_state": {"method": "r²SCAN+rVV10", "program": "dft", "energy_above_hull_meV_per_atom": 81, "band_gap_eV": 3.01, "magnetic_order": "none"}, "notes_on_the_results": {"notes": ["With 2% less and more volume (steps of 0.02 in ln V), and the shape and atoms relaxed, the pressure changes by +1.14 and −1.04 GPa, which is a bulk modulus of 54.5 GPa. Each 1% of volume changes a by 0.31% and c by 0.38%.", "The r²SCAN+rVV10 gap changes by −51 meV when squeezed and by +48 meV when stretched, so dE/d ln V is 2.49 eV and dE/dP is −45.6 meV per GPa.", "The least direct gap changes by −50 meV when squeezed and by +46 meV when stretched, so its dE/d ln V is 2.40 eV and its dE/dP is −44.1 meV per GPa."]}, "run_times": {"this_property": ["r²SCAN+rVV10 relaxation in a fixed cell, 5 runs (10 atoms, 160 k-points): from 8 s (1 step) to 14 s (4 steps) on 16 vCPUs (AMD EPYC), summing to 55 s.", "r²SCAN+rVV10 single point with band energies, 3 runs (10 atoms, bands at 27 k-points): from 16 s (45 k-points) to 17 s (32 k-points) on 4 vCPUs (AMD EPYC), summing to 50 s.", "Together these used 18 vCPU-minutes."]}}